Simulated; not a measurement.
{"formula": "Ba2InCrTe5", "space_group": "Cmc2_1", "property": "electric field gradients and quadrupole couplings", "method": {"name": "r²SCAN+rVV10", "program": "dft", "known_error": "In our tests on 74 crystals, none a known magnet or with a U, 83 quadrupole couplings lay typically 10% from the measured ones, but small ones can be far off, and in four salts with nearly degenerate d orbitals Fe's Mössbauer splittings were mostly 1.6 to 3 times too large."}, "notes": ["The gradients are for atoms at rest. Vzz is the tensor's principal value of largest size. A coupling is the size of eQVzz/h, for the isotope's tabulated quadrupole moment Q (Stone, IAEA, INDC(NDS)-0833, 2021). A site's number counts its element's sites in the structure's order.", "Spin–orbit coupling is left out, which can move the gradients at and beside In and Te. In our tests it moved some heavy elements' by next to nothing, and Bi's in Bi₂Se₃ by over half.", "The gradients are those of the magnetic state, whose order, uneven filling of the orbitals or slight distortion can give a site a gradient or an asymmetry that the structure's symmetry forbids. Where it makes a site's atoms differ, the largest is given. An NQR line leaves out the hyperfine field of that order, which would split it.", "The remaining notes are on the crystal's structure and ground state.", "Without a U, the gap in r²SCAN+rVV10 of a compound with moments on an open d shell can be several times too narrow.", "With spin–orbit coupling a gap in r²SCAN+rVV10 is usually too narrow, so it needn't be nearer the real one than the gap without.", "r²SCAN+rVV10 can choose the wrong magnetic order, or give one to a crystal that really has none."], "caution": "Some of these results are doubtful; see the notes after them.", "values": {"sites": {"Ba1": {"Vzz_1e21_V_per_m2": -8.02, "asymmetry": 0.74, "isotope": "137Ba", "quadrupole_coupling_size_MHz": 45.7, "highest_NQR_line_MHz": 24.8}, "Ba2": {"Vzz_1e21_V_per_m2": 3.86, "asymmetry": 0.36, "isotope": "137Ba", "quadrupole_coupling_size_MHz": 22.0, "highest_NQR_line_MHz": 11.2}, "In": {"Vzz_1e21_V_per_m2": -8.57, "asymmetry": 0.95, "Vzz_axis": "towards a neighbouring Te", "isotope": "115In", "quadrupole_coupling_size_MHz": 160, "highest_NQR_line_MHz": 24.6}, "Cr": {"Vzz_1e21_V_per_m2": -0.6, "asymmetry": 0.72, "isotope": "53Cr", "quadrupole_coupling_size_MHz": 2.19, "highest_NQR_line_MHz": 1.19}, "Te1": {"Vzz_1e21_V_per_m2": 19.6, "asymmetry": 0.79}, "Te2": {"Vzz_1e21_V_per_m2": -28.8, "asymmetry": 0.33}, "Te3": {"Vzz_1e21_V_per_m2": -4.05, "asymmetry": 0.28}, "Te4": {"Vzz_1e21_V_per_m2": 26.0, "asymmetry": 0.39}, "Te5": {"Vzz_1e21_V_per_m2": 41.5, "asymmetry": 0.14}}}, "structure": {"cell": {"a": 4.43, "b": 20.129, "c": 13.869}, "sites": [["Ba", "4a", 0, 0.1203, 0], ["Ba", "4a", 0, 0.1341, 0.3749], ["In", "4a", 0, 0.4397, 0.2501], ["Cr", "4a", 0, 0.2082, 0.6642], ["Te", "4a", 0, 0.0633, 0.6285], ["Te", "4a", 0, 0.2875, 0.0364], ["Te", "4a", 0, 0.3028, 0.301], ["Te", "4a", 0, 0.3459, 0.6835], ["Te", "4a", 0, 0.4956, 0.9212]], "relaxed_in": "r²SCAN+rVV10", "starting_structure": "a calculated one from the Alexandria database"}, "ground_state": {"method": "r²SCAN+rVV10", "program": "dft", "energy_above_hull_meV_per_atom": 62, "magnetic_order": "antiferromagnetic"}, "notes_on_the_results": {"notes": ["By Löwdin's projections, In's p orbital along the axis of Vzz holds 0.64 electrons, and the two across it 0.58 each on average. These counts move charge from anions to cations, so they compare only between sites with like neighbours, and to about 0.03 electron. In our tests an imbalance of under 0.2 electron followed the gradient poorly.", "Where the asymmetry is near 1, Vzz's sign and axis say little.", "The remaining notes are on the crystal's structure and ground state.", "The ground state's band edges weren't searched for again with spin–orbit coupling, so its gap with that may be too wide."]}, "run_times": {"this_property": ["r²SCAN+rVV10 single point with electric field gradients (36 atoms, 40 k-points, spin-polarised): 17 min on 16 vCPUs (AMD EPYC).", "r²SCAN+rVV10 single point (36 atoms, 40 k-points, spin-polarised): 10 min on 16 vCPUs (AMD EPYC).", "Together these used 7.4 vCPU-hours."]}}